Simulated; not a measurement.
{"formula": "HoP5", "space_group": "P2_1/m", "property": "Seebeck coefficient against doping and temperature", "of": {"carriers": "holes"}, "method": {"name": "Boltzmann equation at a constant relaxation time, on HSE06's bands without spin–orbit coupling, as our own script fitted them to its levels and r²SCAN's", "program": "Our DFT code and BoltzTraP2 26.3.1", "known_error": "In our tests on 16 doped crystals with gaps under 1 eV in r²SCAN, it missed 66 measured coefficients by 20 μV/K in the median, and nine in ten by under 70. Those tests were with spin–orbit coupling."}, "notes": ["BoltzTraP2 interpolated the bands from 281 k-points that symmetry leaves distinct, and misses further points near the edges by about 1 meV.", "The undoped values hang on the gap, and the coefficient above all on the assumption that electrons and holes have the same relaxation time. At 300 and 600 K they hold only for a perfect crystal, since a real one's defects can outnumber so few carriers. At 300 K the coefficient can be tens of μV/K off, since the sums count no state over 18 kT from the Fermi level.", "Each mass is that of one parabolic band with as many holes and the same conductivity or Seebeck coefficient. Those are of the holes alone, and count the undoped crystal's own among them.", "The values without an axis are for grains of all orientations side by side. In so low a symmetry the axes are the conductivity's principal ones, which are found anew at each doping and temperature.", "While one sign of carrier conducts, the coefficient depends on how the relaxation time changes with energy, and not on its length. The second set of values has scattering in proportion to the density of states, which in doped crystals missed measurements by more, nearly always falling short, and sometimes had the wrong sign.", "Doping only moves the Fermi level in the static crystal's bands, which is crude at 10²¹ per cm³. Phonon drag and polarons are left out, and whether the crystal can be so doped or so heated isn't calculated.", "The remaining notes are on the crystal's structure and ground state.", "Ho is calculated as trivalent, with its 4f electrons held in the core, so their moment and levels are left out. Its PAW file is pslibrary's, regenerated with an added f projector that was set by agreement with VASP."], "caution": "Some of these results are doubtful; see the notes after them.", "structure": {"cell": {"a": 4.945, "b": 9.382, "c": 5.342, "beta": 102.37}, "sites": [["Ho", "2e", 0.0028, 0.25, 0.3474], ["P", "2e", 0.278, 0.25, 0.893], ["P", "4f", 0.2866, 0.5289, 0.4037], ["P", "4f", 0.3842, 0.5924, 0.0445]], "relaxed_in": "r²SCAN", "starting_structure": "a calculated one from the Materials Project"}, "values": {"net_doping_per_cm3": [1e+18, 1e+19, 1e+20, 1e+21], "seebeck_coefficient_microvolt_per_K": {"300 K": [446, 254, 98, 50], "600 K": [548, 364, 189, 89], "900 K": [15, 411, 259, 120]}, "seebeck_coefficient_with_scattering_by_density_of_states_microvolt_per_K": {"300 K": [386, 197, 46, 14], "600 K": [460, 282, 101, 17], "900 K": [-194, 283, 155, 31]}, "seebeck_coefficient_by_axis_microvolt_per_K": {"best conducting": {"300 K": [448, 255, 101, 52], "600 K": [553, 369, 196, 93], "900 K": [5, 418, 266, 123]}, "second": {"300 K": [448, 255, 100, 48], "600 K": [558, 368, 193, 83], "900 K": [215, 429, 259, 112]}, "third": {"300 K": [441, 247, 85, 44], "600 K": [508, 339, 159, 91], "900 K": [-209, 342, 234, 133]}}, "conductivity_over_relaxation_time_1e18_per_ohm_m_s": {"300 K": [0.04, 0.39, 3.5, 21], "600 K": [0.033, 0.33, 3.0, 20], "900 K": [0.092, 0.28, 2.5, 18]}, "conductivity_over_relaxation_time_by_axis_1e18_per_ohm_m_s": {"best conducting": {"300 K": [0.052, 0.51, 4.6, 30], "600 K": [0.044, 0.43, 4.0, 29], "900 K": [0.13, 0.38, 3.5, 27]}, "second": {"300 K": [0.046, 0.45, 4.0, 27], "600 K": [0.039, 0.38, 3.5, 25], "900 K": [0.082, 0.32, 3.0, 22]}, "third": {"300 K": [0.022, 0.21, 1.8, 5.4], "600 K": [0.017, 0.16, 1.3, 6.0], "900 K": [0.067, 0.12, 1.0, 6.2]}}, "undoped_seebeck_coefficient_microvolt_per_K": {"300 K": -258, "600 K": -200, "900 K": -184}, "undoped_seebeck_coefficient_with_scattering_by_density_of_states_microvolt_per_K": {"300 K": -360, "600 K": -348, "900 K": -318}, "undoped_seebeck_coefficient_by_axis_microvolt_per_K": {"best conducting": {"300 K": -353, "600 K": -240, "900 K": -206}, "second": {"300 K": -596, "600 K": -396, "900 K": -326}, "third": {"300 K": 356, "600 K": 104, "900 K": 9}}, "undoped_conductivity_over_relaxation_time_1e18_per_ohm_m_s": {"300 K": 3.4e-06, "600 K": 0.0061, "900 K": 0.099}, "undoped_conductivity_over_relaxation_time_by_axis_1e18_per_ohm_m_s": {"best conducting": {"300 K": 4.5e-06, "600 K": 0.0084, "900 K": 0.14}, "second": {"300 K": 3.1e-06, "600 K": 0.0054, "900 K": 0.083}, "third": {"300 K": 2.4e-06, "600 K": 0.0046, "900 K": 0.076}}, "undoped_carriers_of_each_sign_per_cm3": {"300 K": 34000000000000.0, "600 K": 6.5e+16, "900 K": 1.2e+18}, "fermi_level_below_the_valence_band_top_eV": {"300 K": [-0.07, 0.0, 0.1, 0.29], "600 K": [-0.2, -0.08, 0.06, 0.28], "900 K": [-0.33, -0.19, 0.0, 0.25]}, "conductivity_mass_in_electron_masses": {"300 K": [0.71, 0.72, 0.81, 1.4], "600 K": [0.86, 0.86, 0.95, 1.4], "900 K": [1.1, 1.1, 1.1, 1.5]}, "seebeck_mass_in_electron_masses": {"300 K": [0.69, 0.7, 0.76, 1.7], "600 K": [0.84, 0.85, 0.94, 1.6], "900 K": [1.1, 1.1, 1.1, 1.5]}, "highest_power_factor_over_relaxation_time_1e10_W_per_m_K2_s": {"300 K": 5.1, "600 K": 16, "900 K": 27}, "doping_at_that_power_factor_per_cm3": {"300 K": 1e+21, "600 K": 9e+20, "900 K": 8e+20}, "seebeck_coefficient_at_that_power_factor_microvolt_per_K": {"300 K": 50, "600 K": 93, "900 K": 130}, "with_a_coefficient_of_at_least_100_microvolt_per_K": {"highest_power_factor_over_relaxation_time_1e10_W_per_m_K2_s": {"300 K": 3.4, "600 K": 16}, "doping_at_that_power_factor_per_cm3": {"300 K": 6e+19, "600 K": 7e+20}, "seebeck_coefficient_at_that_power_factor_microvolt_per_K": {"300 K": 129, "600 K": 100}}, "gap_of_these_bands_eV": 0.67}, "ground_state": {"method": "r²SCAN", "program": "our DFT code", "energy_above_hull_meV_per_atom": 0, "magnetic_order_without_4f_moments": "none"}, "notes_on_the_results": {"notes": ["The bands are r²SCAN's, corrected by a fit to HSE06's own levels at 64 k-points. Near the edges the fit misses a point that is left out of it by about 2 meV, on average.", "The bands have a gap of 0.67 eV, against a gap of 0.31 eV in r²SCAN. The 4f electrons of Ho are held in the core. That leaves out their moments, which would scatter the carriers, and their levels, which may lie in the gap and trap them.", "Within 0.3 eV of their top, the valence bands have maxima at the zone-boundary point k = (0.5, 0, 0) (one valley). Here k is in the reciprocal axes of the conventional cell. Valleys with a barrier of under 15 meV between them count as one.", "These bands leave out spin–orbit coupling, which our DFT code can't give with the PAW files that we made to hold 4f in the core. It would change the coefficient wherever it splits or moves a band's edge. In VASP's r²SCAN, the bands have a gap of 0.31 eV with it, and a gap of 0.32 eV without.", "The undoped crystal's own electrons and holes change the coefficient by 10 μV/K or more up to 10¹⁸ per cm³ at 600 K and up to 10¹⁹ at 900 K, and the second set's often at heavier doping and lower temperature too. Those values hang on the gap, and on giving electrons and holes the same relaxation time.", "The highest power factor is sought among the dopings of 10¹⁷ to 10²¹ per cm³ that give the coefficient the carriers' own sign, and leave the Fermi level within 0.5 eV of the gap. At 300 K it is still rising at one of those limits. At 300 and 600 K its coefficient is under 100 μV/K in size, so the carriers' own conduction of heat would leave a poor thermoelectric.", "The remaining notes are on the crystal's structure and ground state.", "In r²SCAN, a gap as narrow as this crystal's is often half the real one, or less."]}, "run_times": {"this_property": ["Our DFT code, r²SCAN single point with band energies, 3 runs (12 atoms, 90 k-points): from 6 s (bands at 58 k-points) to 9 s (bands at 177 k-points) on 16 vCPUs (AMD EPYC), summing to 22 s.", "Our DFT code, r²SCAN single point with band energies, 2 runs (12 atoms, 90 k-points): 9 s (bands at 4 k-points) and 11 s (bands at 16 k-points) on 4 vCPUs (AMD EPYC).", "Gaussian-process model of a hybrid's correction to the bands, 3 runs: 1 s each on 4 vCPUs (Intel Xeon), summing to 3 s.", "Our DFT code, HSE06 single point with band energies, 2 runs (12 atoms, 32 k-points, light settings): 2.7 min (bands at 20 k-points) and 5.4 min (bands at 28 k-points) on 16 vCPUs.", "BoltzTraP2, band interpolation and Boltzmann transport (12 atoms, 7 bands, 281 irreducible k-points): 4 s on 4 vCPUs (Intel Xeon).", "BoltzTraP2, band interpolation and search for valleys (12 atoms, 7 bands, 281 irreducible k-points): 3 s on 4 vCPUs (Intel Xeon).", "Together these used 2.3 vCPU-hours."]}}